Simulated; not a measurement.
{"step": "cyclo[CCHCHCHCH]* → CHCHCHCHC*", "face": "C54-TiSi₂(131)", "about": "Part of a network of reactions for the thermal atomic layer deposition of TiSi2 on itself. The slab was cut from the crystal at rev-vdW-DF2's lattice (a = 4.805, b = 8.267, c = 8.541 Å), and is 7.5 Å thick, with its lowest 50% of atoms held and Si and Ti outermost. In rev-vdW-DF2 its surface energy is 10% above that of the lowest face that was tried, (111), at chemical potentials midway between those of the film's equilibria with its two neighbouring solids. In rev-vdW-DF2's tests of this slab with Cl, CO and an adatom, a finer k-mesh than the energies' moved an energy of adsorption by up to 0.01 eV (0.8%), a wider cell (where the site was the same) by 0.008 eV (0.5%), and more held layers by 0.01 eV (0.7%), where the percentages are of those energies' mean size. By rev-vdW-DF2's static energies this ending would take up more Si even at the film's Si-poor limit, so a lone fragment here binds to a face that would probably be partly covered. The film is taken to be this form of the crystal, though it may grow in another, or be amorphous.", "method": "Plane-wave PAW DFT in our DFT code. rev-vdW-DF2 made the structures and vibrations, from starts that learned potentials proposed, and r²SCAN+rVV10, optB88-vdW and RPBE are single points on those structures. optB88-vdW is close kin to rev-vdW-DF2, so their agreement shows little, and RPBE has no dispersion, so it binds large fragments too weakly. A star marks what is adsorbed. Each fragment is alone in its cell on a clean face, where a film that grows is crowded and rough. Energies are electronic, with no zero-point energy unless they say so. The slab is Ti24Si48, with its lowest 36 atoms held, in a cell of 1.11 nm² by 25 Å, with a dipole correction. Its k-mesh is 2×2 shifted for structures and 3×3 shifted for energies, which are extrapolated from a Gaussian smearing of 0.2 eV. Each energy had a search for lower electronic states. rev-vdW-DF2's also tested for a magnet, and the other methods have spin only where it found one. Wavenumbers are with the slab held still, so by the reduced mass the stretch of a bond to one of its atoms is too low, by up to about half where that atom is much the lighter. Reactants and products are each at their lowest found, and apart, from runs that aren't among those timed here. Atoms count as bonded within 1.22 times the sum of their covalent radii plus 0.1 Å, and hollows of different stacking aren't told apart.", "search": "The learned potential PET-MAD began 18 scans and 40 guesses with the bonds half made, and refined the lowest, which it also tried at 24 other places. Another learned potential climbed from 32 copies of the lowest tops. DFT tried 2 of the lowest paths, and a lower one may exist. Moves between sites and conformers are taken to be faster than the step. One calculator jumped between all these structures, which is the likely cause of any warning on its trajectory's energy.", "known_errors": ["Against 15 barriers of small molecules on Ru, Rh, Ir and NiAl, derived from measurements (three are those of functionals that match molecular beams, one of them RPBE), the mean absolute error was 0.41 eV (46% of the mean size) in rev-vdW-DF2, 0.50 (55%) in r²SCAN+rVV10, 0.35 (39%) in optB88-vdW and 0.16 (18%) in RPBE. On average rev-vdW-DF2 put the 7 from the gas 0.56 eV (77%) too low, the 5 splittings on the surface 0.29 eV (31%) too low and the 3 recombinations 0.28 eV (22%) too high. In rev-vdW-DF2, 29 differences between them of over 0.2 eV (0.87 on average) were 58% off, and 86% had the right sign. So rev-vdW-DF2 missed our pass mark (0.2 eV and 25%, with differences under 50% off and 85% right in sign). RPBE met it. Trends between faces are barely tested. No measured case had a halogen, a precursor or a large ligand, or was on Mo or a silicide.", "A random 162 steps were searched again on PET-MAD alone, about three times as hard and from another seed. In rev-vdW-DF2 its top was over 0.1 eV lower (about 14% of a typical barrier) in 24, and that much higher in 11. Only 10 of the lower ones were converged saddles that lead to the products, and those were at most 0.5 eV lower.", "As a test of the program alone, VASP made r²SCAN+rVV10 single points on the same structures for 1099 steps of smaller fragments without spin. Its barriers differed from our DFT code's by a mean 0.004 eV (0.6% of their mean size), and by at most 0.03."], "outcome": "The top is a saddle that was converged on DFT's forces, with a negative curvature along its mode. DFT relaxations from its two sides gave the structures before and after it. Those could stop at 0.05 eV/Å, so either may be a shelf and no true minimum.", "top_above_the_reactants_eV": {"rev-vdW-DF2": 1.73, "r²SCAN+rVV10": 1.78, "optB88-vdW": 1.72, "RPBE": 1.75, "range": "0.06 eV, 3% of their mean size (0.06 eV without RPBE)"}, "reaction_energy_eV": {"rev-vdW-DF2": 0.48, "r²SCAN+rVV10": 0.42, "optB88-vdW": 0.48, "RPBE": 0.66, "range": "0.24 eV, 47% of their mean size (0.06 eV without RPBE)", "signs": "agree"}, "rates": {"about": "By transition-state theory, at kT/h over the highest in free energy of the top and the two sides, with no tunnelling, diffusion or count of equivalent paths. Where two fragments meet, a constant is per site, and is to be multiplied by both coverages. The adsorbate's atoms vibrate harmonically on a rigid slab, with imaginary modes and those under 50 cm⁻¹ raised to that, which understates the entropy of what is loosely bound.", "°C": [200, 300, 400], "forward": {"rev-vdW-DF2_zero_point_change_to_the_top_eV": -0.14, "rev-vdW-DF2_prefactor_over_the_top_at_300_°C_per_s": "1.8e+13", "log10_rate_constant_per_s": {"rev-vdW-DF2": [-3.7, -0.7, 1.5], "r²SCAN+rVV10": [-4.2, -1.1, 1.1], "optB88-vdW": [-3.6, -0.6, 1.6], "RPBE": [-4.0, -0.9, 1.3], "range": [0.6, 0.5, 0.5], "range_without_RPBE": [0.6, 0.5, 0.5]}}, "backward": {"rev-vdW-DF2_zero_point_change_to_the_top_eV": -0.07, "rev-vdW-DF2_prefactor_over_the_top_at_300_°C_per_s": "2.2e+13", "log10_rate_constant_per_s": {"rev-vdW-DF2": [0.8, 3.1, 4.6], "r²SCAN+rVV10": [-0.4, 2.1, 3.8], "optB88-vdW": [0.8, 3.1, 4.7], "RPBE": [2.4, 4.4, 5.8], "range": [2.8, 2.3, 2.0], "range_without_RPBE": [1.2, 1.0, 0.9]}}}, "in_rev-vdW-DF2": {"apart": {"cyclo[CCHCHCHCH]*": "C to 1 Si and 1 Ti; C to 1 Ti (×4)", "CHCHCHCHC*": "C to 2 Si and 2 Ti; C to 1 Ti (×3); C to 1 Si and 2 Ti; H to 1 Ti"}, "along_the_path": {"before": {"eV_against_the_top_on_the_structures_mesh": -1.63, "parting_C1–C8_Å": 1.43, "bonded": "C to 1 Si and 1 Ti; C to 1 Ti (×3); C to 2 Ti"}, "top": {"eV_against_the_top_on_the_structures_mesh": 0.0, "parting_C1–C8_Å": 2.1, "bonded": "C to 1 Si and 2 Ti; C to 1 Ti; C to 1 Si and 1 Ti"}, "after": {"eV_against_the_top_on_the_structures_mesh": -0.38, "parting_C1–C8_Å": 2.83, "bonded": "C to 1 Si and 2 Ti; C to 1 Ti; C to 1 Si and 1 Ti"}}, "at_the_top": {"bonds_to_the_slab_Å": {"C1–Si(s)": [1.9], "C1–Ti(s)": [2.09, 2.31], "C2–Ti(s)": [2.25], "C8–Si(s)": [2.02], "C8–Ti(s)": [2.31]}, "own_bonds_Å": {"C1–C2": 1.42, "C2–H3": 1.09, "C2–C4": 1.44, "C4–H5": 1.09, "C4–C6": 1.37, "C6–H7": 1.09, "C6–C8": 1.47, "C8–H9": 1.11}, "bader_charge_e": -1.96, "bader_charges_e": {"C1": -1.12, "C2": -0.2, "H3": 0.05, "C4": -0.06, "H5": 0.04, "C6": -0.04, "H7": 0.03, "C8": -0.69, "H9": 0.03}, "work_function_eV": {"clean": 4.38, "with_it": 4.07}, "d_band_centre_of_the_bonded_atoms_when_clean_eV": 1.09, "largest_move_of_a_slab_atom_Å": 0.28, "wavenumbers_cm-1": "282i 104 164 218 265 321 382 502 528 613 672 689 754 798 887 996 1024 1088 1139 1164 1314 1343 1470 2887 3042 3049 3096", "structure_Å": "C1 0.00 0.00 1.07; C2 -0.52 0.91 2.03; H3 0.08 1.67 2.53; C4 -1.78 0.48 2.60; H5 -2.36 1.12 3.26; C6 -2.07 -0.84 2.39; H7 -2.85 -1.33 2.97; C8 -1.23 -1.65 1.50; H9 -0.72 -2.47 2.04; Ti(s) -0.30 -1.24 -0.58; Ti(s) -1.28 1.62 0.03; Si(s) 1.45 0.53 -0.03; Si(s) -2.44 -2.47 0.11"}}, "run_times": ["a search for a fragment's poses with the learned potential PET-MAD (81 atoms): 698 s on 16 vCPUs (AMD EPYC).", "a search for a step's saddles with the learned potential PET-MAD (81 atoms): 690 s on 16 vCPUs (AMD EPYC).", "rev-vdW-DF2 search for a saddle and its ends in our DFT code, with the learned potential PET-MAD choosing the steps (81 atoms): 739 s on 16 vCPUs (AMD EPYC).", "rev-vdW-DF2 relaxation of a slab in our DFT code (72 atoms): 31 s on 16 vCPUs (AMD EPYC).", "rev-vdW-DF2 single point on a slab in our DFT code, with a search for lower electronic states, 3 runs (72 to 81 atoms): 14 to 344 s each on 16 vCPUs (AMD EPYC).", "r²SCAN+rVV10 single point on a slab in our DFT code, with a search for lower electronic states, 2 runs (72 to 81 atoms): 104 to 221 s each on 16 vCPUs (AMD EPYC, Intel Xeon).", "optB88-vdW single point on a slab in our DFT code, with a search for lower electronic states, 2 runs (72 to 81 atoms): 31 to 123 s each on 16 vCPUs (AMD EPYC, Intel Xeon).", "RPBE single point on a slab in our DFT code, with a search for lower electronic states, 2 runs (72 to 81 atoms): 28 to 40 s each on 16 vCPUs (AMD EPYC, Intel Xeon).", "searches for saddles and their ends with a learned potential, and not DFT (81 atoms): 26 s on one shared H100.", "rev-vdW-DF2 force constants of an adsorbate by finite differences in our DFT code, 2 runs (81 atoms): 264 to 1,153 s each on 16 vCPUs (AMD EPYC, Intel Xeon)."]}